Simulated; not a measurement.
{"formula": "SrMoO3", "space_group": "C2/m", "property": "vacancy", "of": {"defect": "O vacancy", "charge": 0}, "method": {"name": "r²SCAN+U (U = 2.7 eV on Mo) supercell, relaxed in a fixed cell", "program": "dft", "known_error": ""}, "notes": ["Those differ slightly, which adds to the error of any difference between the runs, and can by itself fail a check.", "Only the neutral defect was calculated, though in a crystal with a gap a charged one may cost less.", "An element's sites are numbered in the order in which the structure lists them.", "The remaining notes are on the crystal's structure and ground state.", "The gap in r²SCAN+U may be too narrow, but a U on Mo or W can also open a gap in a crystal that is really a metal.", "r²SCAN+U can choose the wrong magnetic order, or give one to a crystal that really has none.", "With a U, an order of the d orbitals can distort a crystal far more than it really does."], "caution": "The crystal's structure or ground state is in some doubt; see the notes after the results.", "structure": {"cell": {"a": 7.874, "b": 8.086, "c": 5.596, "beta": 133.94}, "sites": [["Sr", "4i", 0.2489, 0, 0.4986], ["Mo", "4e", 0.25, 0.25, 0], ["O", "4g", 0, 0.2223, 0], ["O", "4h", 0, 0.2142, 0.5], ["O", "4i", 0.3062, 0, 0.0582]], "relaxed_in": "r²SCAN+U (U = 2.7 eV on Mo)", "starting_structure": "a calculated one from the Materials Project"}, "values": {"formation_energy_with_its_atom_put_in_its_element_eV": null, "element_as": null, "change_of_net_moment_muB": null}, "ground_state": {"method": "r²SCAN+U", "program": "dft", "energy_above_hull_meV_per_atom": 9, "magnetic_order": "antiferromagnetic"}, "notes_on_the_results": {"notes": ["Its energy isn't settled. The crystal itself has a lower form, into which the defect lets it relax. With the atom put back, the supercell of 80 atoms relaxes to 5 meV per atom under the crystal, or 0.43 eV in all. There O has moved furthest, by 0.23 Å, and to within 0.1 Å the space group is P-1. In a supercell of 80 atoms that repeats every 11.2 Å, the calculation gave 4.94 eV for the vacancy on O1, against O₂'s fitted energy. The vacancy is set against the supercell relaxed without it, which lies 0.43 eV under the undistorted crystal. The cell's net moment changed by 2.00 μB. A lone vacancy's energy in this crystal may be very different, so nothing here counts as a value. A learned potential (PET-OMat) finds the crystal itself ready to distort, as DFT does, so DFT started from the undistorted crystal. Other minima weren't looked for, and one may be lower.", "The remaining notes are on the crystal's structure and ground state.", "The crystal's relaxation began in space group Imma with 10 atoms in the primitive cell, and didn't keep that symmetry.", "The crystal lies 9 meV per atom above another structure of this formula, one from the Materials Project in space group P-1.", "Against the structure on which the magnetic orders were first compared, the lowest one's relaxation strains the crystal by up to 1.3% and shifts atoms by up to 0.09 Å."]}, "run_times": {"this_property": ["The learned potential PET-OMat, relaxations of a supercell with a vacancy (79 atoms, 3 defect positions): 2.4 min on 16 vCPUs (AMD EPYC).", "r²SCAN+U relaxation in a fixed cell, 11 runs (2×2×2 k-mesh, spin-polarised): from 2.7 min (79 atoms, 7 steps) to 8.4 min (79 atoms, 16 steps) on 16 vCPUs (AMD EPYC), summing to 59 min.", "r²SCAN+U single point (20 atoms, 32 k-points, spin-polarised): 21 s on 4 vCPUs (AMD EPYC).", "r²SCAN+U single point, 4 runs (spin-polarised): from 18 s (20 atoms, 192 k-points) to 7.0 min (80 atoms, 48 k-points) on 16 vCPUs (AMD EPYC), summing to 19 min.", "r²SCAN+U relaxation in a fixed cell (79 atoms, 2×2×2 k-mesh, spin-polarised, 9 steps): 20 min on 16 vCPUs (AMD EPYC).", "Together these used 27 vCPU-hours.", "Its runs, timed or not, include those on the perfect crystal, but not any shared ones behind its element's energy."]}}